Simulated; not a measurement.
{"material": "amorphous Hf₈₅Al₁₅ oxide", "family": "amorphous high-κ oxides", "design": {"base": "Hf", "second": "Al", "second_percent": 15, "third": null, "third_percent": 0, "fourth": null, "fourth_percent": 0, "nitrogen": 0}, "nominal_atomic_percent": {"Al": 5.13, "Hf": 29.06, "O": 65.81}, "method": "One cell of this glass, which learned potentials quenched from the melt and DFT then relaxed. One cell's values scatter about the glass's. Springs kept the hot anions from pairing. So fast a quench leaves more disorder than a real glass has, and the composition may really crystallise or unmix. VASP then calculated the cells in r²SCAN+rVV10 at one k-point, without spin. A cell counts as relaxed if no force is over 0.15 eV/Å. A learned potential proposes how the ions follow a strain or a field, and directions in which it slides are pinned. That can leave one cell's modulus a fifth too high. The moduli are Voigt's averages, an upper bound. Neighbours are counted within 1.32 times the cation's usual distance to its three nearest anions, and their means are over the cations. The mean bond length averages each kind of bond's median. The formation energy is from the elements' crystals and molecules, whose runs had their own cutoff and k-meshes, with no correction. The electrons' responses are plain r²SCAN's. The spectrum is of independent electrons on a finer mesh, with the empty bands raised by HSE06's shift. Tauc's line is fitted where α is 30,000 to 200,000 per cm, and no gap is given where it ends well below the cells' lowest transitions. The index is at 633 nm, from ε∞ in a finite field, with that spectrum's dispersion.", "check_against_measurements": {"summary": "Against measurements on dense films and bulk glasses of oxides and oxynitrides, this method's mean error, and its root-mean-square error in a change, were: density 1% low and 5% (45 cases); Young's modulus 18% low and 21% (29 cases); index 1% high and 3% (34 cases); dielectric constant κ 3% low and 37% (76 cases); Tauc gap 13% low and 23% (31 cases, and 1 with no value). Over amorphous materials of all sorts, they were 1% high and 2% for 50 bond lengths, and 1% high and 13% for 53 coordination numbers. No formation energy or thermal conductivity was compared.", "properties": {"density": {"bar": "met", "least_change_taken_as_resolved": "12%"}, "Young's modulus": {"bar": "missed, with an error in a change of 21% (23% among films), against a bar of 11% and 64% for predicting no change", "least_change_taken_as_resolved": "26%"}, "refractive index": {"bar": "missed, with an error in a change of 4.1% among films, against a bar of 3.5% and 19% for predicting no change", "least_change_taken_as_resolved": "7%"}, "dielectric constant κ": {"bar": "missed, with an error in a change of 37% (45% among films), against a bar of 15% and 90% for predicting no change", "least_change_taken_as_resolved": "57%"}, "Tauc gap": {"bar": "missed, with an error in a change of 23%, against a bar of 9% and 39% for predicting no change", "least_change_taken_as_resolved": "26%"}, "mean bond length": {"bar": "missed, with an error in a change of 2.7% among films, against a bar of 2% and 22% for predicting no change", "least_change_taken_as_resolved": "4%"}, "mean coordination number": {"bar": "missed, with an error in a change of 13% (15% among films), against a bar of 10% and 69% for predicting no change", "least_change_taken_as_resolved": "17%"}}}, "atoms_in_the_cell": {"Al": 4, "Hf": 29, "O": 64}, "density_g_per_cm3": 9.061, "mean_coordination": 6.212, "mean_bond_length_angstrom": 2.087, "formation_energy_ev_per_atom": -3.687, "failures": ["It gave no elastic constants. They came out unstable, which this method's noise can cause."], "structure_from_the_learned_potential": {"cubic_cell_side_angstrom": 10.502, "positions_angstrom": {"Al": [[8.7, 8.728, 5.805], [6.52, 4.372, 3.552], [2.197, 1.201, 4.213], [0.42, 6.5, 5.704]], "Hf": [[6.41, 9.761, 7.534], [4.384, 1.631, 9.947], [7.942, 1.695, 1.096], [5.59, 6.882, 6.158], [4.015, 1.309, 6.603], [0.863, 6.939, 9.602], [8.217, 6.867, 2.766], [2.832, 7.913, 4.694], [0.125, 3.532, 2.391], [6.161, 9.69, 4.195], [0.686, 2.997, 6.743], [9.14, 4.076, 9.433], [9.772, 9.228, 1.049], [7.959, 7.257, 9.279], [8.296, 5.144, 6.011], [1.532, 9.856, 6.728], [4.832, 1.796, 2.688], [3.739, 4.205, 7.86], [0.962, 6.698, 2.356], [2.643, 4.433, 0.523], [4.323, 7.309, 9.415], [6.03, 4.568, 0.507], [9.279, 10.199, 8.421], [6.743, 2.53, 7.936], [3.028, 4.423, 4.321], [8.397, 1.564, 4.535], [2.814, 9.692, 1.581], [6.229, 9.216, 0.934], [0.972, 1.287, 10.155]], "O": [[4.122, 3.012, 0.992], [8.276, 10.05, 4.597], [5.716, 0.33, 5.927], [1.16, 8.054, 0.785], [9.491, 0.684, 10.279], [1.363, 2.876, 0.863], [3.421, 10.035, 7.203], [7.886, 0.871, 7.487], [2.841, 0.492, 10.394], [3.948, 6.053, 5.114], [2.242, 4.896, 2.468], [9.99, 8.076, 2.818], [6.894, 8.459, 5.731], [2.652, 7.923, 2.728], [8.219, 8.594, 7.623], [8.577, 7.402, 0.851], [6.778, 8.264, 2.777], [2.483, 3.994, 6.261], [5.84, 0.893, 0.725], [5.186, 3.117, 6.745], [10.018, 9.703, 6.509], [1.844, 1.371, 6.104], [9.271, 7.061, 5.337], [6.549, 1.19, 3.584], [5.289, 8.208, 7.864], [10.395, 4.899, 6.24], [3.074, 2.275, 8.406], [7.499, 5.243, 9.885], [0.836, 10.485, 1.314], [5.423, 0.911, 8.387], [4.661, 8.455, 5.008], [2.862, 0.992, 2.537], [9.308, 3.375, 0.811], [8.055, 10.202, 1.611], [4.804, 3.877, 3.545], [7.574, 2.58, 9.777], [4.302, 5.657, 0.316], [7.647, 3.544, 4.718], [2.459, 7.743, 8.89], [9.706, 5.979, 8.831], [7.255, 6.226, 7.289], [6.831, 5.875, 4.675], [7.279, 9.533, 9.58], [4.634, 5.934, 7.807], [1.498, 6.218, 4.356], [6.603, 3.089, 1.919], [1.479, 7.778, 6.327], [9.833, 5.344, 2.902], [4.241, 8.866, 0.329], [6.204, 7.395, 10.344], [6.884, 5.48, 2.159], [4.839, 10.007, 2.583], [0.815, 5.557, 0.619], [9.783, 2.104, 5.794], [0.791, 0.179, 8.459], [9.879, 8.501, 9.539], [8.269, 3.764, 7.528], [2.288, 4.977, 9.105], [3.858, 1.801, 4.61], [9.309, 1.985, 2.836], [1.392, 2.871, 3.924], [5.262, 3.513, 9.268], [0.176, 2.858, 8.702], [2.035, 9.873, 4.633]]}}, "structure_relaxed_by_dft": {"cubic_cell_side_angstrom": 10.495, "positions_angstrom": {"Al": [[8.7, 8.714, 5.806], [6.521, 4.368, 3.537], [2.19, 1.193, 4.214], [0.425, 6.483, 5.698]], "Hf": [[6.403, 9.759, 7.516], [4.384, 1.633, 9.935], [7.931, 1.69, 1.105], [5.59, 6.873, 6.148], [4.017, 1.318, 6.588], [0.863, 6.937, 9.59], [8.215, 6.859, 2.787], [2.835, 7.893, 4.689], [0.118, 3.523, 2.392], [6.16, 9.678, 4.182], [0.697, 2.982, 6.753], [9.126, 4.073, 9.437], [9.76, 9.216, 1.05], [7.953, 7.25, 9.262], [8.303, 5.129, 6.004], [1.546, 9.831, 6.752], [4.83, 1.806, 2.685], [3.742, 4.212, 7.855], [0.956, 6.688, 2.357], [2.626, 4.429, 0.523], [4.317, 7.319, 9.401], [6.007, 4.585, 0.512], [9.272, 10.196, 8.419], [6.743, 2.536, 7.937], [3.023, 4.403, 4.317], [8.38, 1.556, 4.548], [2.818, 9.68, 1.579], [6.232, 9.196, 0.931], [0.971, 1.279, 10.161]], "O": [[4.124, 3.025, 0.976], [8.278, 10.037, 4.602], [5.706, 0.337, 5.9], [1.158, 8.039, 0.786], [9.481, 0.68, 10.283], [1.361, 2.867, 0.867], [3.444, 10.027, 7.199], [7.88, 0.879, 7.469], [2.846, 0.491, 10.397], [3.949, 6.034, 5.111], [2.224, 4.879, 2.464], [9.977, 8.067, 2.818], [6.892, 8.458, 5.729], [2.648, 7.911, 2.727], [8.215, 8.593, 7.614], [8.565, 7.409, 0.852], [6.771, 8.251, 2.769], [2.486, 3.985, 6.264], [5.83, 0.895, 0.721], [5.18, 3.124, 6.738], [10.023, 9.682, 6.516], [1.854, 1.358, 6.111], [9.267, 7.047, 5.329], [6.546, 1.19, 3.571], [5.299, 8.202, 7.863], [10.398, 4.887, 6.244], [3.061, 2.291, 8.418], [7.479, 5.238, 9.865], [0.84, 10.467, 1.321], [5.42, 0.919, 8.364], [4.669, 8.437, 4.994], [2.866, 0.988, 2.54], [9.297, 3.368, 0.821], [8.035, 10.188, 1.607], [4.804, 3.892, 3.526], [7.575, 2.578, 9.774], [4.28, 5.665, 0.309], [7.639, 3.542, 4.711], [2.452, 7.778, 8.879], [9.69, 5.98, 8.831], [7.255, 6.22, 7.272], [6.835, 5.877, 4.657], [7.274, 9.53, 9.565], [4.632, 5.941, 7.797], [1.503, 6.204, 4.353], [6.588, 3.095, 1.92], [1.481, 7.761, 6.322], [9.818, 5.336, 2.914], [4.242, 8.862, 0.322], [6.196, 7.382, 10.332], [6.89, 5.48, 2.144], [4.833, 9.998, 2.581], [0.799, 5.545, 0.617], [9.784, 2.107, 5.788], [0.794, 0.199, 8.452], [9.874, 8.501, 9.53], [8.268, 3.768, 7.527], [2.284, 5.006, 9.097], [3.84, 1.844, 4.601], [9.293, 1.971, 2.841], [1.377, 2.858, 3.93], [5.269, 3.51, 9.253], [0.174, 2.861, 8.712], [2.041, 9.859, 4.64]]}}, "run_times": ["melt and quench on the learned potential PET-MAD-S 1.6, 2 runs (102 atoms): 5,685 to 7,528 s each on 4 vCPUs (AMD EPYC).", "r²SCAN+rVV10 relaxation in VASP, 6 runs (97 to 102 atoms): 261 to 987 s each on 16 vCPUs (AMD EPYC, Intel Xeon).", "r²SCAN response to a field in VASP, 4 runs (97 to 102 atoms): 830 to 1,935 s each on 16 vCPUs (AMD EPYC, Intel Xeon).", "r²SCAN+rVV10 force constants in VASP, 4 runs (97 to 102 atoms): 506 to 1,117 s each on 16 vCPUs (AMD EPYC).", "r²SCAN+rVV10 elastic constants in VASP, 5 runs (97 to 102 atoms): 752 to 1,141 s each on 16 vCPUs (AMD EPYC, Intel Xeon).", "HSE06 levels in VASP, 4 runs (97 to 102 atoms): 169 to 264 s each on 16 vCPUs (AMD EPYC, Intel Xeon).", "r²SCAN optical spectrum in VASP, 4 runs (97 to 102 atoms): 566 to 755 s each on 16 vCPUs (AMD EPYC, Intel Xeon).", "melt and quench on the learned potential PET-MAD-S 1.6 (with VASP's single points, to correct its pressure), 4 runs (97 to 102 atoms): 2,963 to 9,723 s each on 4 vCPUs (AMD EPYC, Intel Xeon).", "r²SCAN+rVV10 elastic constants in VASP, with no result: 1,196 s on 16 vCPUs (AMD EPYC)."]}